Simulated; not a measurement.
{"formula": "GdP", "space_group": "Fm-3m", "property": "altermagnetism and spin splitting", "method": {"name": "r²SCAN", "program": "dft", "known_error": "Its classing of a given order agreed with a second analysis for all 137 antiferromagnets in our tests, so it is as sure as the calculated order and structure."}, "notes": ["In the calculated order, spins are opposed in half of the Gd–Gd pairs at 4.06 Å and in all at 5.74 Å. The real crystal's pattern can be another.", "The remaining notes are on the crystal's structure and ground state.", "r²SCAN can choose the wrong magnetic order in a metal."], "caution": "The crystal's structure or ground state is in some doubt; see the notes after the results.", "values": {"is_altermagnet": false, "largest_spin_moment_within_a_sphere_μB": 7.02}, "structure": {"cell": {"a": 5.744}, "sites": [["Gd", "4a", 0, 0, 0], ["P", "4b", 0.5, 0.5, 0.5]], "relaxed_in": "r²SCAN", "starting_structure": "a calculated one from the Materials Project"}, "ground_state": {"method": "r²SCAN", "program": "dft", "energy_above_hull_meV_per_atom": 0, "magnetic_order": "antiferromagnetic", "kind_of_order_is_decided_in_this_method": false}, "notes_on_the_results": {"notes": ["It isn't an altermagnet, since a translation takes one spin's atoms to the other's, which makes the two spins' bands the same at every k-point. None of the orders that were searched is one.", "The remaining notes are on the crystal's structure and ground state.", "The magnetic order is undecided, since the lowest states are too close to rank with confidence."]}}